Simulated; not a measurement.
{"formula": "C3H5ClN4O4", "space_group": "P2_1/c", "property": "effective masses", "method": {"name": "r²SCAN+rVV10 without spin–orbit coupling or phonons, as the bare bands' conductivity masses, averaged over each edge's carriers at 300 K", "program": "The DFT code and BoltzTraP2 26.3.1"}, "notes": ["A carrier's mass is the harmonic mean over directions.", "The distance to the next band is the least at one k-point, among the states within 0.1 eV of the edge.", "A density-of-states mass gives the effective density of states at 300 K, and can lie under the conductivity mass where a band isn't parabolic.", "Values are capped at 50 mₑ. A heavier mass is only rough, and the interpolation's noise can make it far too light.", "Coordinates of k are in the reciprocal axes of the conventional cell.", "The remaining notes are on the crystal's structure and ground state.", "In a crystal of molecules, the gap in r²SCAN+rVV10 was typically 35 to 45% narrower than by G₀W₀ in our tests."], "structure": {"cell": {"a": 7.94, "b": 9.543, "c": 10.228, "beta": 114.62}, "sites": [["C", "4e", 0.0876, 0.2458, 0.4859], ["C", "4e", 0.1518, 0.6281, 0.4755], ["C", "4e", 0.2677, 0.1637, 0.555], ["H", "4e", 0.0694, 0.2366, 0.1818], ["H", "4e", 0.0965, 0.684, 0.6915], ["H", "4e", 0.1566, 0.5461, 0.5514], ["H", "4e", 0.1653, 0.5794, 0.3843], ["H", "4e", 0.2688, 0.6992, 0.5292], ["O", "4e", 0.1924, 0.5292, 0.8976], ["O", "4e", 0.393, 0.1182, 0.3848], ["O", "4e", 0.4126, 0.1209, 0.0482], ["O", "4e", 0.4159, 0.7204, 0.8051], ["N", "4e", 0.0234, 0.2018, 0.0777], ["N", "4e", 0.0233, 0.2402, 0.8488], ["N", "4e", 0.287, 0.0748, 0.4334], ["N", "4e", 0.4395, 0.2345, 0.1057], ["Cl", "4e", 0.2862, 0.055, 0.6947]], "relaxed_in": "r²SCAN+rVV10", "starting_structure": "a measured one from the Crystallography Open Database"}, "values": {"electron_mass_mₑ": 12, "electron_masses_by_direction_mₑ": {"at 7° from [10−1]": 8.2, "along b": 14, "at 9° from [101]": 18}, "electron_density_of_states_mass_mₑ": 8.8, "effective_density_of_conduction_states_at_300_K_per_cm3": 6.5e+20, "conduction_bottom_at": "zone-boundary point k = (0.5, 0, 0)", "distance_to_the_next_conduction_band_eV": 0.0, "hole_mass_mₑ": 29, "hole_masses_by_direction_mₑ": {"along b": 19, "along c": 20, "normal to the bc plane": "over 50"}, "hole_density_of_states_mass_mₑ": 18, "effective_density_of_valence_states_at_300_K_per_cm3": 2e+21, "valence_top_at": "zone-boundary point k = (0.5, 0, 0)", "distance_to_the_next_valence_band_eV": 0.0}, "ground_state": {"method": "r²SCAN+rVV10", "program": "dft", "energy_above_hull_meV_per_atom": 629, "magnetic_order": "none"}, "notes_on_the_results": {"notes": ["Holes, whose edge lies at the zone-boundary point k = (0.5, 0, 0): 19.3 mₑ along b, 20.2 along c and 270 normal to the bc plane, with a harmonic mean of 28.6. Their density-of-states mass, with all bands and valleys, is 18.2 mₑ. At the edge's own wavevector, the next band lies 0.11 eV lower. Among the states within 0.1 eV of the edge, that vertical distance falls to zero.", "The remaining notes are on the crystal's structure and ground state.", "Its volume ends 6% smaller than in the measured structure from which it began. The calculation leaves out thermal and zero-point expansion."], "on_the_method": {"known_error": "We have no test on crystals of molecules or on bands as narrow as its electrons' and holes', whose masses depend strongly on the functional, and whose real carriers often hop as small polarons."}}, "run_times": {"this_property": ["r²SCAN+rVV10 single point with band energies, 6 runs (68 atoms, 16 k-points): from 16 s (bands at 1 k-point) to 2.4 min (bands at 320 k-points) on 16 vCPUs (Intel Xeon), summing to 7.0 min.", "BoltzTraP2, band interpolation and Boltzmann transport (68 atoms, 12 bands, 179 irreducible k-points): 4 s on 4 vCPUs (AMD EPYC).", "Together these used 1.9 vCPU-hours."]}}